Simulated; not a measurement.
{"formula": "Ca2CuSn", "space_group": "P4/mmm", "property": "optical response and colour of a metal", "method": {"name": "r²SCAN", "program": "dft", "known_error": "In our tests on 21 metals, its reflectance near 633 nm missed the measured one by 4 percentage points in the median, but by 19 to 28 in copper, TiN and AuAl₂, and in an earlier test by 38 in VN."}, "notes": ["The spectrum is that of independent particles, without local fields or spin–orbit coupling. The free electrons' damping isn't calculated, but taken as 0.1 eV. The transitions between bands are smeared by 0.1 eV, and their lifetimes, which would smooth peaks and dips, are left out.", "A reflectance is a flat surface's at normal incidence, and the colour is that of its mirror reflection in daylight. They and ε are means over polarisations. The film is free-standing and has that mean ε, and the sunlight is AM1.5G. The sphere is far smaller than the wavelength, and a value for a range is a mean over photon energy. The dip is the lowest clear local minimum from 390 to 750 nm, and its place is only rough.", "r²SCAN puts the filled d bands of Cu too high, so any transitions from them begin too low, in a true metal by some tenths of an eV.", "The lowest plasmon is taken as the first energy at which ε₁ rises through zero with an ε₂ under 2, or under 5 if that zero is sharp. The strongest peak of energy loss can lie far higher. Over 8 eV ε₁ often grazes zero, so the plasmon can be many eV wide, and another zero could have counted. Its energy hasn't been tested against measurement."], "values": {"unscreened_plasma_energy_of_free_electrons_eV": 5.44, "least_unscreened_plasma_energy_over_polarisations_eV": 3.18, "polarisation_of_plasmon_and_onset": "across c", "lowest_plasmon_eV": 11.68, "interband_onset_eV": null, "reflectance_percent": {"450 nm": 46, "550 nm": 57, "633 nm": 67, "650 nm": 69}, "permittivity_at_633_nm": {"ε1": -4.7, "ε2": 13}, "dip_in_reflectance": {"wavelength_nm": 420, "reflectance_percent": 42}, "interband_ε2": {"0.5 eV": 46, "0.75 eV": 30, "1 eV": 16, "1.25 eV": 14, "1.5 eV": 11, "2 eV": 13, "3 eV": 8.7, "5 eV": 4.7}, "plasmonic_quality_−ε1/ε2_at_633_nm": 0.35, "colour_CIELAB": {"L*": 81, "a*": 3, "b*": 12, "C*": 12}, "sunlight_absorbed_by_an_opaque_piece_percent": 34, "daylight_through_a_10_nm_film_percent": 35, "width_of_hyperbolic_range_eV": 0.29, "absorption_of_a_small_sphere_in_water_um2_per_um3": {"400 to 700 nm": 29, "700 to 1350 nm": 3.6}, "mean_interband_ε2_from_800_to_2500_nm": 22}, "structure": {"cell": {"a": 3.566, "c": 7.84}, "sites": [["Ca", "2g", 0, 0, 0.2261], ["Cu", "1c", 0.5, 0.5, 0], ["Sn", "1d", 0.5, 0.5, 0.5]], "relaxed_in": "r²SCAN", "starting_structure": "a calculated one from the Alexandria database"}, "ground_state": {"method": "r²SCAN", "program": "dft", "energy_above_hull_meV_per_atom": 215, "magnetic_order": "none"}, "notes_on_the_results": {"notes": ["The free electrons' plasma energy is 5.44 eV (6.3 across c and 3.2 along c). The plasmon is given for light polarised across c, where the crystal conducts best. That polarisation's ε₁ first rises through zero at 2.87 eV, but with an ε₂ of 6.0 that is too damped to count as a plasmon. The lowest zero that is sharp, or has little loss, is the plasmon at 11.68 eV.", "For light polarised across c, the ε₂ of the transitions between bands is already over 1 at 0.3 eV, the lowest energy that is looked at, so no onset is given. A clear window, in which it stays under 1 just above the plasmon, is looked for only where the plasmon lies under 5 eV.", "At 633 nm, by axis, ε is −8.4 + 5.4i across c and 2.7 + 29i along c. Depending on the polarisation, it reflects 72% across c and 58% along c, a contrast of 14 points.", "Between 0.5 and 5 eV, a small sphere of it in water absorbs with its most prominent peak at 2.68 eV, where its cross-section for each volume is 38 μm² per μm³ and ε is −1.8 + 5.6i for the polarisation that absorbs most. By 5 eV that cross-section has risen further, to 93. The sphere's plasmon needs ε₁ near −3.5 and a small ε₂.", "From 0.79 eV to 1.08 eV the crystal is hyperbolic: ε₁ is negative for one polarisation and positive for another, and in both larger in size than ε₂. The loss matters least at 0.92 eV, where ε is −62 + 27i across c and 18 + 11i along c. Its lower end is set by the positive ε₁, and just beyond it ε is 9.1 + 9.6i along c. Its upper end is set by the positive ε₁, and just beyond it ε is 21 + 22i along c.", "The remaining notes are on the crystal's structure and ground state.", "Another structure of this formula, one built by analogy with a form of Ca₂AgSn, in space group Fm-3m, lies 35 meV per atom below the crystal."]}, "run_times": {"this_property": ["r²SCAN single point with independent-particle optics (4 atoms, 576 k-points, 67 bands, k·p interpolation between the k-points): 43 s on 4 vCPUs (Intel Xeon)."]}}